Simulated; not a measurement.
{"formula": "Ca3PbO", "space_group": "Pm-3m", "property": "band gap under pressure", "method": {"name": "r²SCAN, from cells of slightly less and more volume with the shape and atoms relaxed, at 0 K", "program": "dft", "known_error": "In our tests of r²SCAN on nine mostly stiff crystals without moments, the gap's dE/d ln V was on average 1.0 eV from the measured one and its dE/dP 7 meV per GPa, though a soft crystal's error per GPa can be many times that."}, "notes": ["The remaining notes are on the crystal's structure and ground state.", "Without spin–orbit coupling, the gap in r²SCAN of a compound of Pb, Bi or Po can be far wider than the real one, as it is in PbTe and Bi₂Te₃.", "With spin–orbit coupling a gap in r²SCAN is usually too narrow, so it needn't be nearer the real one than the gap without."], "caution": "Some of these results are doubtful; see the notes after them.", "structure": {"cell": {"a": 4.837}, "sites": [["Ca", "3c", 0, 0.5, 0.5], ["Pb", "1a", 0, 0, 0], ["O", "1b", 0.5, 0.5, 0.5]], "relaxed_in": "r²SCAN", "starting_structure": "a measured one from the Crystallography Open Database"}, "values": {"gap_slope_with_pressure_meV_per_GPa": -22.4, "gap_slope_with_log_volume_eV": 1.3, "least_direct_gap_slope_with_log_volume_eV": 1.3, "hydrostatic_bulk_modulus_GPa": 58.0}, "ground_state": {"method": "r²SCAN", "program": "dft", "energy_above_hull_meV_per_atom": 0, "band_gap_eV": 0.19, "band_gap_with_spin_orbit_eV": 0.0, "magnetic_order": "none"}, "notes_on_the_results": {"notes": ["With 1% less and more volume (steps of 0.01 in ln V), and the shape and atoms relaxed, the pressure changes by +0.59 and −0.57 GPa, which is a bulk modulus of 58.0 GPa.", "The r²SCAN gap changes by −13 meV when squeezed and by +13 meV when stretched, so dE/d ln V is 1.30 eV and dE/dP is −22.4 meV per GPa.", "The gap stays direct, so the least direct gap has nearly the same slope.", "Spin–orbit coupling closes the gap in r²SCAN, so these values, which leave it out, may be far off."]}, "run_times": {"this_property": ["r²SCAN relaxation in a fixed cell, 3 runs (5 atoms, 500 k-points, 1 step): 7 to 8 s each on 4 vCPUs (AMD EPYC), summing to 23 s.", "r²SCAN single point with band energies, 2 runs (5 atoms, 256 k-points, bands at 72 k-points): 11 s each on 4 vCPUs (AMD EPYC).", "Together these used 3.0 vCPU-minutes."]}}